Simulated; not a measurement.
{"formula": "AgGa(SeO4)2", "space_group": "C2/m", "property": "dielectric response", "method": {"name": "r²SCAN perturbation theory, at 0 K", "program": "dft", "known_error": "In our tests against measurements, in r²SCAN, electronic permittivities under 5, in transition metals' compounds, were typically 10% off (4 crystals), and static ones under 20 were 4% off (85, mostly measured at room temperature)."}, "notes": ["The indices and the reflectance, at normal incidence, hold well below the gap and above the vibrations, and the polarisability is by Clausius and Mossotti's relation. A single permittivity is a mean over directions, and the single index and the reflectance follow from the mean electronic permittivity. The principal indices are listed lowest first, and the birefringence is their spread.", "Tensors have x along a and y in the plane of a and b, and a Born tensor is that of the atom at its site's listed position, with a row for each direction of the field. An element's sites are numbered in the structure's order.", "The listed frequencies are harmonic, at Γ and transverse, with each degenerate set given once. Stability away from Γ wasn't calculated.", "The remaining notes are on the crystal's structure and ground state.", "r²SCAN puts Cu's and Ag's filled d levels too high, so such a compound's gap is typically 0.8 to 1.5 eV too narrow, and can close."], "values": {"static_permittivity": 8.74, "electronic_permittivity": 3.31, "ionic_permittivity": 5.43, "refractive_index": 1.82, "principal_refractive_indices": [1.783, 1.835, 1.842], "birefringence": 0.059, "reflectance_below_the_gap": 0.085, "electronic_polarisability_Å3_per_formula_unit": 16.6, "static_permittivity_tensor": [[7.09, 0, 0.15], [0, 12.9, 0], [0.15, 0, 6.23]], "electronic_permittivity_tensor": [[3.33, 0, 0.1], [0, 3.37, 0], [0.1, 0, 3.24]], "born_charges_e": [{"site": "Ag", "mean": 1.43, "tensor": [[1.34, 0, -0.09], [0, 1.36, 0], [0.21, 0, 1.59]]}, {"site": "Ga", "mean": 3.71, "tensor": [[3.74, 0, 1.04], [0, 4.1, 0], [-0.74, 0, 3.29]]}, {"site": "Se", "mean": 3.62, "tensor": [[3.52, 0, -0.24], [0, 3.98, 0], [0.18, 0, 3.35]]}, {"site": "O1", "mean": -1.58, "tensor": [[-2.25, 0, 0.68], [0, -1.02, 0], [0.7, 0, -1.49]]}, {"site": "O2", "mean": -1.2, "tensor": [[-1.17, 0, -0.3], [0, -0.95, 0], [-0.29, 0, -1.48]]}, {"site": "O3", "mean": -1.7, "tensor": [[-1.32, -0.78, -0.31], [-0.74, -2.37, -0.37], [-0.16, -0.42, -1.41]]}], "infrared_active_frequencies_cm-1": [48, 71, 107, 115, 177, 190, 216, 223, 317, 332, 358, 414, 424, 498, 778, 818, 870, 927], "permittivity_that_each_adds": [1.05, 0.19, 0.46, 0.16, 0.89, 0.08, 0.57, 0.68, 0.02, 0.17, 0.11, 0.26, 0.0, 0.19, 0.29, 0.13, 0.1, 0.07], "other_optical_frequencies_cm-1": [78, 120, 144, 145, 250, 289, 343, 372, 399, 409, 510, 753, 795, 877, 960], "highest_polar_longitudinal_frequency_cm-1": 966}, "structure": {"cell": {"a": 8.141, "b": 5.401, "c": 7.264, "beta": 87.43}, "sites": [["Ag", "2a", 0, 0, 0], ["Ga", "2c", 0, 0, 0.5], ["Se", "4i", 0.365, 0, 0.2829], ["O", "4i", 0.2361, 0, 0.4649], ["O", "4i", 0.2873, 0, 0.083], ["O", "8j", 0.0144, 0.2518, 0.699]], "relaxed_in": "r²SCAN", "starting_structure": "a calculated one, made by putting other elements into a structure from the Materials Project or the Crystallography Open Database and relaxing it with the learned potential PET-OMat"}, "ground_state": {"method": "r²SCAN", "program": "dft", "energy_above_hull_meV_per_atom": 0, "magnetic_order": "none"}, "notes_on_the_results": {"notes": ["Of the 5.43 that the ions add to the mean permittivity, 1.05 comes from the vibration at 48 cm⁻¹ (kinetic energy 73% Ag and 14% O), 0.89 from that at 177 cm⁻¹ (78% O and 21% Ga) and 0.68 from that at 223 cm⁻¹ (62% O and 37% Ga). The polar vibrations' mean frequency, weighted by what each adds and taken over inverse squares, is 94 cm⁻¹.", "The lowest optical vibration's kinetic energy is 73% Ag and 14% O, and the highest one's 78% O and 22% Se.", "The structure's symmetry forbids piezoelectricity."]}, "run_times": {"this_property": ["r²SCAN DFPT Γ-point phonons, permittivity and Born charges with their ground state (12 atoms, 96 k-points, further k-points of its own for the field's response): 41 s on 16 vCPUs (AMD EPYC)."]}}